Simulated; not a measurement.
{"formula": "CaSiN2", "space_group": "Pbca", "property": "relaxed structure and ground state", "method": {"name": "revPBE", "program": "dft", "in_general": "The crystal is relaxed with density functional theory in a plane-wave PAW code, using revPBE, a GGA functional, with spin. DFT starts from a learned potential's guess (PET-MAD or PET-OMat) where that lies near the starting structure, and from the starting structure too where the guess goes far. A few collinear magnetic orders are tried wherever a moment survives, and the relaxation keeps the starting symmetry unless such an order lowers it. All this is at 0 K, for perfectly ordered crystals, without zero-point energy, spin–orbit coupling, a Hubbard U or long-range dispersion forces."}, "values": {"volume_Å3_per_atom": 12.57, "density_g_per_cm3": 3.18, "formation_energy_eV_per_atom": -1.055, "band_gap_eV": 3.46, "least_direct_gap_eV": 3.46, "magnetic_order": "none"}, "structure": {"cell": {"a": 5.205, "b": 10.357, "c": 14.92}, "sites": [["Ca", "8c", 0.1536, 0.2268, 0.1881], ["Ca", "8c", 0.2397, 0.5058, 0.565], ["Si", "8c", 0.1857, 0.23, 0.4375], ["Si", "8c", 0.224, 0.5165, 0.8121], ["N", "8c", 0.097, 0.5229, 0.2157], ["N", "8c", 0.1468, 0.7254, 0.0364], ["N", "8c", 0.1981, 0.5727, 0.4094], ["N", "8c", 0.2312, 0.18, 0.8383]], "relaxed_in": "revPBE", "starting_structure": "a measured one from the Crystallography Open Database", "before_relaxation": {"space_group": "Pbca", "cell": {"a": 5.123, "b": 10.207, "c": 14.823}, "sites": [["Ca", "8c", 0.1538, 0.2259, 0.1876], ["Ca", "8c", 0.2414, 0.5097, 0.565], ["Si", "8c", 0.1828, 0.23, 0.4372], ["Si", "8c", 0.2265, 0.5166, 0.8121], ["N", "8c", 0.0949, 0.5226, 0.2155], ["N", "8c", 0.1495, 0.7239, 0.0354], ["N", "8c", 0.1972, 0.5732, 0.409], ["N", "8c", 0.2238, 0.1798, 0.8382]]}}, "measured": ["Measured at 150 K: a = 5.123 Å, b = 10.207 Å and c = 14.823 Å (Gál et al., Inorganic Chemistry, 2004; COD 4311197). The relaxed volume is 3.8% larger. In the measured cell, the relaxed fractional coordinates put every atom within 0.05 Å of its measured place."], "notes_on_the_results": {"notes": ["Relaxed CaSiN₂: space group Pbca, 64 atoms in the primitive cell, 12.57 Å³ per atom, 3.18 g/cm³", "Neighbours: Ca1 has 8 N (4 at 2.43 to 2.51 and 4 at 2.83 to 3.18 Å), 3 Ca (1 at 3.06 and 2 at 3.19 Å) and 2 Si at 3.07 and 3.15 Å [2 more N at 3.73 to 3.75 Å]. Ca2 has 6 N (4 at 2.42 to 2.50 and 2 at 2.86 to 3.06 Å), 1 Si at 3.03 Å and 1 Ca at 3.06 Å [2 more N at 3.37 to 3.46 Å]. Si1 and Si2 have 4 N at 1.75 to 1.79 Å [SiN₄ tetrahedron, angles 104 to 120°]. N1 and N3 have 2 Si at 1.76 to 1.79 Å (126 to 130° apart) and 4 Ca (2 at 2.42 to 2.51 and 2 at 2.83 to 3.11 Å). N2 and N4 have 2 Si at 1.75 to 1.78 Å (131 to 136° apart) and 3 Ca (2 at 2.43 to 2.50 and 1 at 2.86 to 3.18 Å). The shortest Si–Si distance is 3.17 Å.", "Formation energy: −1.055 eV per atom, from fcc Ca (space group Fm-3m), Si (space group Fd-3m) and N₂ molecules.", "Magnetism: no moments survive from a start with parallel spins.", "Band gap (revPBE): 3.46 eV, direct, at Γ. The valence bands are as high at a point near k = (0.25, 0, 0), to within 0.01 eV. Here k is in the reciprocal axes of the conventional cell."]}, "run_times": {"this_calculation": ["The learned potential PET-MAD, first guess at the structure, which DFT may not use (64 atoms): 13 s on 4 vCPUs (Intel Xeon).", "revPBE single point, 2 runs (64 atoms): 35 s (48 k-points) and 49 s (16 k-points, spin-polarised) on 16 vCPUs (AMD EPYC).", "revPBE relaxation (64 atoms, 16 k-points, 6 steps): 14 s on 16 vCPUs (AMD EPYC).", "revPBE single point with band energies, 2 runs (64 atoms, 16 k-points): 21 s (bands at 11 k-points) and 34 s (bands at 37 k-points) on 16 vCPUs.", "Together these used 42 vCPU-minutes."]}}